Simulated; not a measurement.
{"formula": "LaC2BrO6", "space_group": "C2/c", "property": "relaxed structure and formation energy", "method": {"name": "r²SCAN", "program": "dft", "known_error": "On oxides and halides in our tests, it missed measured formation enthalpies by 0.07 eV per atom and volumes by 1% on average. Its competing phases and elements may have used any of our builds. Put on one zero, their energies agreed within 0.13 meV per atom in nine of ten, but about one magnetic run in fifty ended in another state."}, "notes": ["A learned potential took the relaxation's first steps, and DFT finished it. No distortion of lower symmetry was looked for, except any that an order of spins or orbitals brings, so the crystal may be unstable against one.", "The hull is built from a list of measured and predicted phases of these elements, in the same method. Most of those were relaxed by a learned potential and then loosely by DFT, which in a few left the potential's cell as it was.", "A label such as O1 counts that element's sites, in the structure's order.", "Our list of phases has no other structure of this formula, so none was compared.", "The gap in r²SCAN is typically 20 to 30% too narrow, by our tests."], "values": {"formation_energy_eV_per_atom": -1.861, "energy_above_hull_meV_per_atom": 63, "cohesive_energy_eV_per_atom": 5.61, "band_gap_eV": 3.79, "gap_is_direct": false, "least_direct_gap_eV": 3.83, "density_g_per_cm3": 3.84, "volume_Å3_per_atom": 14.65, "magnetic_order": "none", "dimensions_of_bonding": 3, "is_polar": false, "nearest_neighbours_Å": {"C–O": 1.24, "Br–O": 2.08, "La–O": 2.41}, "neighbours": {"La": "8 O at 2.41 to 2.69 Å", "C": "3 O (1 at 1.24, 1 at 1.29 and 1 at 1.32 Å)", "Br": "2 O at 2.08 Å (171° apart)", "O1": "1 C at 1.29 Å and 2 La at 2.47 and 2.54 Å", "O2": "1 C at 1.24 Å and 1 La at 2.41 Å", "O3": "1 C at 1.32 Å, 1 Br at 2.08 Å (C–O–Br 123°) and 1 La at 2.69 Å"}, "lowest_mixture_of_other_formulas": [{"formula": "La2(CO3)3", "space_group": "I2_13", "share_of_atoms": 0.7, "formation_energy_eV_per_atom": -2.454, "structure_is_from": "our own calculations"}, {"formula": "CO2", "space_group": "Pa-3", "share_of_atoms": 0.15, "formation_energy_eV_per_atom": -1.365, "structure_is_from": "the Materials Project"}, {"formula": "Br2", "share_of_atoms": 0.1}, {"formula": "O2", "space_group": "C2/m", "share_of_atoms": 0.05, "formation_energy_eV_per_atom": -0.028, "structure_is_from": "the Materials Project"}], "energy_above_that_mixture_meV_per_atom": 63}, "structure": {"cell": {"a": 9.691, "b": 9.316, "c": 7.907, "beta": 124.8}, "sites": [["La", "4e", 0, 0.0763, 0.25], ["C", "8f", 0.2371, 0.3605, 0.2086], ["Br", "4e", 0, 0.6018, 0.25], ["O", "8f", 0.1335, 0.0875, 0.6248], ["O", "8f", 0.142, 0.2688, 0.2044], ["O", "8f", 0.22, 0.4151, 0.0436]], "relaxed_in": "r²SCAN", "before_relaxation": {"source": "a calculated one from the Alexandria database", "space_group": "C2/c", "cell": {"a": 9.682, "b": 9.52, "c": 7.883, "beta": 124.07}, "sites": [["La", "4e", 0, 0.0812, 0.25], ["C", "8f", 0.2393, 0.3612, 0.2109], ["Br", "4e", 0, 0.5989, 0.25], ["O", "8f", 0.1284, 0.0887, 0.6238], ["O", "8f", 0.1456, 0.2698, 0.2108], ["O", "8f", 0.219, 0.4177, 0.044]]}}, "notes_on_the_results": {"notes": ["Through its 8 O, La shares edges with 2 La and 2 C, and corners with 4 C. Through its 3 O, C shares an edge with 1 La, and corners with 2 La. That count leaves out Br.", "The formation energy is relative to double hcp La, graphite, solid Br₂ and O₂ molecules.", "The relaxed crystal is itself among the listed phases, one from Alexandria.", "No moments survive from a start with parallel spins.", "The band gap is indirect, from a point near k = (0.43, 0, 0.16) to a point near k = (0.33, 0, −0.33). The least direct gap lies at a point near k = (0.44, 0, −0.38). Here k is in the reciprocal axes of the conventional cell."]}, "run_times": {"relaxation_and_ground_state": ["The learned potential PET-MAD, first guess at the structure, which DFT may not use (20 atoms): 11 s on 4 vCPUs (Intel Xeon).", "r²SCAN single point (20 atoms, 32 k-points, spin-polarised): 8 s on 4 vCPUs (AMD EPYC).", "r²SCAN single point (20 atoms, 128 k-points): 11 s on 16 vCPUs (Intel Xeon).", "r²SCAN relaxation (20 atoms, 32 k-points, 10 steps): 13 s on 16 vCPUs (Intel Xeon).", "r²SCAN single point with band energies, 2 runs (20 atoms, 32 k-points): 9 s (bands at 77 k-points) and 9 s (bands at 36 k-points) on 16 vCPUs (Intel Xeon).", "Together these used 12 vCPU-minutes."]}}